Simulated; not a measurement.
{"fragment": "CH2CCHC", "formula": "C4H3", "face": "Co(0001)", "about": "Part of a network of reactions for the thermal atomic layer deposition of Co on itself. The slab was cut from the crystal at rev-vdW-DF2's lattice (a = 2.478, c = 4.003 Å), and is 6.0 Å thick, with its lowest 50% of atoms held. It's a magnet in rev-vdW-DF2, with up to 1.7 μB on an atom, and the learned potentials that proposed its structures take no spin. In rev-vdW-DF2's tests of this slab with Cl, CO and an adatom, a finer k-mesh than the energies' moved an energy of adsorption by up to 0.02 eV (1.2%), a wider cell (where the site was the same) by 0.01 eV (0.7%), and more held layers by 0.02 eV (0.9%), where the percentages are of those energies' mean size. r²SCAN+rVV10 makes the clean slab a stronger magnet than rev-vdW-DF2 does (1.80 μB an atom against 1.67), and can stand apart on it: counted from CH₄ and H₂, it puts a C atom 0.67 eV higher, against at most 0.13 on the pure metals without spin.", "method": "Plane-wave PAW DFT. rev-vdW-DF2 made the structures and vibrations, from starts that learned potentials proposed, and r²SCAN+rVV10, optB88-vdW and RPBE are single points on those structures. optB88-vdW is close kin to rev-vdW-DF2, so their agreement shows little, and RPBE has no dispersion, so it binds large fragments too weakly. A star marks what is adsorbed. Each fragment is alone in its cell on a clean face, where a film that grows is crowded and rough. Energies are electronic, with no zero-point energy unless they say so. The slab is Co64, with its lowest 32 atoms held, in a cell of 0.85 nm² by 22.5 Å, with a dipole correction. Its k-mesh is 2×2 shifted for structures and 3×3 shifted for energies, which are extrapolated from a Gaussian smearing of 0.2 eV. Each energy had a search for lower electronic states. rev-vdW-DF2's also tested for a magnet, and the other methods have spin only where it found one. Free molecules and solids were relaxed in rev-vdW-DF2 too, in cells and meshes of their own, and each method has one cutoff for them and the slab. Atoms count as bonded within 1.22 times the sum of their covalent radii plus 0.1 Å, and hollows of different stacking aren't told apart. Wavenumbers are with the slab held still, so by the reduced mass the stretch of a bond to one of its atoms is too low, by up to about half where that atom is much the lighter.", "search": "The learned potential PET-MAD relaxed 112 starts, which were made by docking it at random sites. It then tried 64 changes to the lowest. Another learned potential relaxed 144 more starts. DFT relaxed 4 of the proposed structures.", "known_errors": ["Against 9 binding energies of H, O and small molecules on Ru, Rh and Ir, derived from measurements, the mean absolute error was 0.33 eV (29% of the mean size) in rev-vdW-DF2, 0.49 (43%) in r²SCAN+rVV10, 0.33 (29%) in optB88-vdW and 0.29 (25%) in RPBE. In rev-vdW-DF2, all of them were too strong. RPBE's error is mostly that of NH₃ and two alkanes, which it binds too weakly or not at all. In rev-vdW-DF2, 7 differences between them of over 0.2 eV (0.61 on average) were 25% off, and 100% had the right sign. So rev-vdW-DF2 missed our pass mark (0.2 eV and 25%, with differences under 50% off and 85% right in sign). Trends between faces are barely tested. No measured case had a halogen, a precursor or a large ligand, or was on Mo or a compound.", "A random 75 early fragments were searched again, about three times as hard and from another seed. In rev-vdW-DF2 that found a state over 0.1 eV lower (3% of a mean formation energy) in 6 of them, by at most 0.8 eV. The larger ones among them had had about 50 to 65 starts on PET-MAD, where later ones have 112."], "first_starts_that_became_something_else_on_PET-MAD": {"CH2CCC* + H*": 1, "CHCCHC* + H*": 1, "CCH2CHC*": 1}, "formation_energy_eV": {"reaction": "4 CH4(g) → CH2CCHC* + 6.5 H2(g)", "rev-vdW-DF2": 4.51, "r²SCAN+rVV10": 5.51, "optB88-vdW": 4.61, "RPBE": 6.15, "range": "1.64 eV, 32% of their mean size (1.00 eV without RPBE)", "signs": "agree"}, "in_rev-vdW-DF2": {"bonded": "C to 3 Co (×2); C to 1 Co (×2)", "bonds_to_the_slab_Å": {"C1–Co(s)": [1.85, 1.86, 1.93], "C2–Co(s)": [2.08], "C4–Co(s)": [1.93, 2.19, 2.23], "C5–Co(s)": [2.03]}, "own_bonds_Å": {"C1–C2": 1.42, "C2–H3": 1.1, "C2–C4": 1.44, "C4–C5": 1.44, "C5–H6": 1.1, "C5–H7": 1.1}, "bader_charge_e": -0.93, "bader_charges_e": {"C1": -0.52, "C2": -0.08, "H3": 0.06, "C4": -0.29, "C5": -0.16, "H6": 0.03, "H7": 0.03}, "work_function_eV": {"clean": 5.21, "with_it": 4.76}, "d_band_centre_of_the_bonded_atoms_when_clean_eV": -1.39, "moment_of_the_cell_μB": {"clean": 106.89, "with_it": 103.5}, "largest_move_of_a_slab_atom_Å": 0.1, "wavenumbers_cm-1": "139 204 260 321 405 407 450 500 584 609 804 878 915 1054 1128 1223 1279 1399 2944 2993 3010", "poses_and_their_eV_above_it_on_the_structures_mesh": [["C to 3 Co (×2); C to 1 Co (×2)", 0.0], ["C to 3 Co (×2); C to 1 Co (×2)", 0.13], ["C to 3 Co; C to 1 Co (×2); C to 2 Co", 0.25]], "structure_Å": "C1 0.00 0.00 1.18; C2 -0.30 1.12 2.01; H3 0.31 1.40 2.87; C4 -1.39 1.96 1.57; C5 -1.61 3.30 2.06; H6 -2.63 3.57 2.34; H7 -0.85 3.74 2.72; Co(s) -1.25 -0.75 0.02; Co(s) 1.30 -0.72 0.08; Co(s) 0.08 1.52 0.00; Co(s) -2.48 1.41 0.06; Co(s) -1.22 3.62 0.09"}, "run_times": ["a search for a fragment's poses with the learned potential PET-MAD (71 atoms): 509 s on 16 vCPUs (Intel Xeon).", "relaxations with a learned potential, and not DFT (71 atoms): 24 s on one shared H100.", "rev-vdW-DF2 relaxation of a slab, 5 runs (64 to 71 atoms): 82 to 697 s each on 16 vCPUs (AMD EPYC, Intel Xeon).", "rev-vdW-DF2 single point on a slab, with a search for lower electronic states, 3 runs (64 to 71 atoms): 138 to 294 s each on 16 vCPUs (AMD EPYC, Intel Xeon).", "r²SCAN+rVV10 single point on a slab, with a search for lower electronic states, 2 runs (64 to 71 atoms): 241 to 589 s each on 16 vCPUs (AMD EPYC, Intel Xeon).", "optB88-vdW single point on a slab, with a search for lower electronic states, 2 runs (64 to 71 atoms): 277 to 566 s each on 16 vCPUs (Intel Xeon).", "RPBE single point on a slab, with a search for lower electronic states, 2 runs (64 to 71 atoms): 115 to 124 s each on 16 vCPUs (AMD EPYC).", "rev-vdW-DF2 force constants of an adsorbate by finite differences in the DFT code, 2 runs (71 atoms): 588 to 631 s each on 16 vCPUs (Intel Xeon)."]}